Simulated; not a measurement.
{"formula": "P4O10", "space_group": "R3c", "property": "a calculation that gave no result", "of": "the cohesive energy", "method": {"name": "diffusion Monte Carlo on cohesion, starting from the crystal as relaxed in r²SCAN+rVV10", "program": "Quantum ESPRESSO 7.5; QMCPACK 4.4.0", "in_general": "Fixed-node diffusion Monte Carlo on LDA's orbitals with ccECP pseudopotentials, extrapolated from two supercells and two time steps, without vibrations or spin–orbit coupling. In our tests this set-up missed twelve simple crystals' measurements without zero-point energy (Goldzak et al., 2022) by 0.05 eV per atom on average and 0.12 at most. r²SCAN's average was 0.06. This set-up missed some compounds of Ti or later groups' metals by up to 0.8. Quantum ESPRESSO gives the crystal's orbitals and size corrections, and QMCPACK its energy. The free atoms are QMCPACK's on PySCF's orbitals, or PySCF's alone for H, Li, Be, Na and Mg. Our own scripts extrapolate the energies."}, "notes": ["Its times may leave out other runs that it had begun."], "structure": {"cell": {"a": 9.924, "c": 13.397}, "sites": [["P", "6a", 0, 0, 0], ["P", "18b", 0.0054, 0.1658, 0.1714], ["O", "6a", 0, 0, 0.3927], ["O", "18b", 0.0071, 0.1485, 0.0525], ["O", "18b", 0.0098, 0.3047, 0.2073], ["O", "18b", 0.1475, 0.005, 0.7043]], "relaxed_in": "r²SCAN+rVV10", "starting_structure": "a measured one from the Crystallography Open Database"}, "notes_on_the_results": {"notes": ["The calculation failed on P₄O₁₀ in R3c. In one of its supercells the walk, or the fit of its trial wavefunction, was unstable."]}, "run_times": {"this_calculation": ["Quantum ESPRESSO, LDA ground states without and with the KZK finite-size correction (28 atoms, 4×4×4 k-mesh, 420 Ry cutoff): 14 min on 32 vCPUs (AMD EPYC)."]}}